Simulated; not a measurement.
{"series": "Ions by the loss of MeCp from Sc(MeCp)ₙ, in the gas", "what_changes": "the number of MeCp ligands, n", "about": "These values are gathered from the members' own records, and the series may have further members that aren't given here. A pair of members is compared in the methods that have both. The methods disagree on it if two put it in opposite orders, each by more than any stated margin, and it's otherwise too close to tell if one is within that margin. Signs are counted likewise. A percentage is null where the mean size is within the margin. Agreement between methods doesn't show that they're right.", "quantities": [{"quantity": "the threshold at 0 K of dissociative attachment, with the electron on what is lost, in eV", "methods_and_checks": ["A threshold is the least energy that an electron has to bring for the parts at rest, with no barrier or resonance calculated, and a negative one means that the step gives out energy. Single points in PySCF, in a triple-zeta basis with diffuse functions (quadruple zeta for CCSD(T)), on ωB97X-D3(BJ) structures, with a shared spin–orbit shift and, unless the value is vertical, zero-point energy. A member may never have been made. Each ion has the lowest form that any start reached. Other isomers weren't searched for, and may lie lower. Thresholds of attachment aren't checked against measurements."], "members": [{"member": "e⁻ + Sc(MeCp) → Sc + MeCp⁻", "ωB97M-V": 1.71, "PBE0-D3(BJ)": 2.12, "r²SCAN-D4": 2.33, "B2GP-PLYP-D3(BJ)": 1.78, "CCSD(T)": 1.88}, {"member": "e⁻ + Sc(MeCp)2 → Sc(MeCp) + MeCp⁻", "ωB97M-V": 2.89, "PBE0-D3(BJ)": 2.78, "r²SCAN-D4": 2.73, "B2GP-PLYP-D3(BJ)": 2.94}, {"member": "e⁻ + Sc(MeCp)3 → Sc(MeCp)2 + MeCp⁻", "ωB97M-V": 1.39, "PBE0-D3(BJ)": 1.34, "r²SCAN-D4": 1.37, "B2GP-PLYP-D3(BJ)": 1.66}], "agreement": {"margin": 0.05, "all methods": {"on_each_member's_sign": {"agree": 3, "disagree": 0}, "on_each_pair's_order": {"agree": 3, "disagree": 0}}, "PBE0-D3(BJ) against ωB97M-V": {"on_each_member's_sign": {"agree": 3, "disagree": 0}, "on_each_pair's_order": {"agree": 3, "disagree": 0}, "mean_difference": 0.0833, "mean_absolute_difference_as_percent_of_the_mean_size": 9.5, "mean_absolute_difference_in_changes_between_members_as_percent_of_their_mean_size": 34.7}, "r²SCAN-D4 against ωB97M-V": {"on_each_member's_sign": {"agree": 3, "disagree": 0}, "on_each_pair's_order": {"agree": 3, "disagree": 0}, "mean_difference": 0.147, "mean_absolute_difference_as_percent_of_the_mean_size": 13.4, "mean_absolute_difference_in_changes_between_members_as_percent_of_their_mean_size": 52.0}, "B2GP-PLYP-D3(BJ) against ωB97M-V": {"on_each_member's_sign": {"agree": 3, "disagree": 0}, "on_each_pair's_order": {"agree": 3, "disagree": 0}, "mean_difference": 0.13, "mean_absolute_difference_as_percent_of_the_mean_size": 6.5, "mean_absolute_difference_in_changes_between_members_as_percent_of_their_mean_size": 14.7}}}, {"quantity": "the threshold at 0 K of dissociative ionisation, in eV", "methods_and_checks": ["A threshold is the least energy that an electron has to bring for the parts at rest, with no barrier or resonance calculated, and a negative one means that the step gives out energy. Single points in PySCF, in a triple-zeta basis with diffuse functions (quadruple zeta for CCSD(T)), on ωB97X-D3(BJ) structures, with a shared spin–orbit shift and, unless the value is vertical, zero-point energy. A member may never have been made. Each ion has the lowest form that any start reached. Other isomers weren't searched for, and may lie lower. The check that follows covers only the members that are marked as within it. On 16 measured thresholds of dissociative ionisation (of halomethanes, three hydrides and three carbonyls), ωB97M-V is off by a mean of 0.25 eV (2.1%), which passes the limit of 3% that was set beforehand, as do its trends."], "members": [{"member": "e⁻ + Sc(MeCp) → Sc⁺ + MeCp + 2 e⁻", "note": "In r²SCAN-D4, Sc⁺ slid away from the electronic state that it started in.", "ωB97M-V": 9.78, "PBE0-D3(BJ)": 10.0, "r²SCAN-D4": 9.96, "B2GP-PLYP-D3(BJ)": 9.9, "CCSD(T)": 10.1}, {"member": "e⁻ + Sc(MeCp)2 → Sc(MeCp)⁺ + MeCp + 2 e⁻", "ωB97M-V": 9.75, "PBE0-D3(BJ)": 9.69, "r²SCAN-D4": 9.65, "B2GP-PLYP-D3(BJ)": 9.98}, {"member": "e⁻ + Sc(MeCp)3 → Sc(MeCp)2⁺ + MeCp + 2 e⁻", "ωB97M-V": 7.99, "PBE0-D3(BJ)": 7.85, "r²SCAN-D4": 7.86, "B2GP-PLYP-D3(BJ)": 8.14}], "agreement": {"margin": 0.05, "all methods": {"on_each_member's_sign": {"agree": 3, "disagree": 0}, "on_each_pair's_order": {"agree": 2, "disagree": 1}}, "PBE0-D3(BJ) against ωB97M-V": {"on_each_member's_sign": {"agree": 3, "disagree": 0}, "on_each_pair's_order": {"agree": 2, "disagree": 0, "too_close_to_tell": 1}, "mean_difference": 0.00667, "mean_absolute_difference_as_percent_of_the_mean_size": 1.5, "mean_absolute_difference_in_changes_between_members_as_percent_of_their_mean_size": 20.1}, "r²SCAN-D4 against ωB97M-V": {"on_each_member's_sign": {"agree": 3, "disagree": 0}, "on_each_pair's_order": {"agree": 2, "disagree": 0, "too_close_to_tell": 1}, "mean_difference": -0.0167, "mean_absolute_difference_as_percent_of_the_mean_size": 1.5, "mean_absolute_difference_in_changes_between_members_as_percent_of_their_mean_size": 17.3}, "B2GP-PLYP-D3(BJ) against ωB97M-V": {"on_each_member's_sign": {"agree": 3, "disagree": 0}, "on_each_pair's_order": {"agree": 2, "disagree": 0, "too_close_to_tell": 1}, "mean_difference": 0.167, "mean_absolute_difference_as_percent_of_the_mean_size": 1.8, "mean_absolute_difference_in_changes_between_members_as_percent_of_their_mean_size": 6.1}}}]}